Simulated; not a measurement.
{"material": "amorphous SiO₂/largely crystalline HfO₂ with an oxide layer of 75% Ac and 25% Lu", "family": "dipole layers between amorphous silica and largely crystalline hafnia", "design": {"dopant": "Ac", "codopant": "Lu", "share": 25}, "added_cations_1e14_per_cm2": {"Ac": 5.44, "Lu": 1.81}, "method": "Learned potentials made this structure. NEP89 quenched the two films, and PET-MAD relaxed them, and then, with every mass set to 25 u, melted the middle of the stack at 5000 K, held it at 3200 K for 4.5 ps, cooled it to 1400 K in 9 ps and then to 100 K, and relaxed it. r²SCAN at 500 eV (PAW, Γ point, dipole correction) then relaxed it for up to 12 steps, towards 0.12 eV/Å. Atoms tagged 0 stayed where the potentials put them, and those tagged 2 moved as one body. The undoped stacks' and crystalline oxides' values were calculated beforehand in the DFT code, with the same PAW files. A threshold shift is the vacuum step of a blank, which is the same stack with a layer of HfO₂, less this stack's.", "check_against_measurements": "This method missed its check: for six elements, differences between mean shifts were 0.32 V off, where 0.25 was allowed and predicting no change gives 0.44. That supports a large change's direction, and not its size. The other quantities are unchecked. No measured shift was compared for Ac. No measured shift was compared for Lu.", "limits": "There is no silicon channel, gate metal or fixed charge, and the layer was put at the interface by hand. The potentials have no explicit long-range electrostatics. PET-MAD's energies favour large dipoles more than r²SCAN's do, so it probably exaggerates differences between layers. The slab's free faces can set its gap. The melt's height is fixed by an assumed volume for each oxide, which the added thickness mostly repeats.", "note": "This is one small glass. Its step scatters from glass to glass by 0.6 to 1.2 V, depending on the layer, so only the mean of many is a prediction. A state's shares are as the DFT code divides it among the atoms, and another division would give other shares.", "zero_of_the_shifts": "The blank only adds HfO₂ to HfO₂, which should shift nothing, yet its vacuum step lies 0.26 ± 0.05 V from that of the stack with no layer, for an unknown cause. So the zero of these shifts is unsure by about that much, and those from the blank were mostly more negative than the measured ones.", "threshold_shift_of_all_cells_V": {"mean": -0.499, "standard_error": 0.071, "cells": 128, "mean_from_the_stack_with_no_layer": -0.234}, "r2SCAN": {"vacuum_step_hafnia_less_silica_eV": -2.272, "slab_gap_eV": 2.561, "highest_filled_state_shares": {"O": 0.95, "Si": 0.04, "Hf": 0.0, "Ac": 0.01, "Lu": 0.0}, "lowest_empty_state_shares": {"O": 0.49, "Si": 0.0, "Hf": 0.47, "Ac": 0.04, "Lu": 0.0}, "threshold_shift_V": 1.181, "largest_force_left_eV_per_angstrom": 0.119, "dopants": {"Ac": {"effective_coordination_number": 5.32, "oxygen_bond_angstrom": 2.518, "share_of_its_oxygens_on_Si": 0.56, "share_of_its_oxygens_on_Hf": 0.47}, "Lu": {"effective_coordination_number": 5.65, "oxygen_bond_angstrom": 2.228, "share_of_its_oxygens_on_Si": 0.42, "share_of_its_oxygens_on_Hf": 0.58}}, "Si_O_Si_bridges": 39, "oxygens_on_one_Si": 17, "O_O_bonds": 0}, "structure_from_the_learned_potentials": {"cell_angstrom": [10.5, 10.5, 30.0], "elements": "O O O Si O O Si Si O O O O O O Si O O Si Si O O O Si O O Si Si Si Si O O O Si Si O O O O O O O O O Si O Si O O O O O O Si Si Si O Si O Si O Si O O Si O Si Si O O O O O O O Hf Hf O O O Hf O O O Hf O Hf Hf O O O O Hf O Hf O O Hf O Hf O Hf O O Hf O Hf O O O O O O Hf O O O O Hf Hf Hf O O O O O Hf O Hf O O O Hf Hf Hf O O Hf O Hf O O O O O O Ac Ac O O Ac Ac Ac Lu O O O O Ac O O Lu O O O", "tags": "01010100010011000111100111110000001010000111001100110011100000001111001121211112211112222111111121111222212212222111221122211112121121122122112111111111111111111111", "positions_angstrom": [[1.491, 1.993, 8.87], [2.448, 4.594, 9.994], [9.067, 2.102, 5.364], [5.916, 2.51, 14.814], [9.126, 8.83, 7.522], [4.828, 5.194, 10.884], [10.117, 4.784, 8.246], [3.852, 3.66, 6.533], [1.049, 8.034, 7.589], [2.977, 7.148, 10.218], [8.272, 7.332, 5.521], [5.706, 0.946, 8.091], [7.216, 2.137, 9.905], [0.457, 10.155, 8.909], [5.2, 6.271, 7.148], [8.322, 10.027, 5.326], [3.523, 3.583, 8.093], [0.56, 0.979, 9.769], [3.695, 5.666, 9.939], [5.292, 8.541, 10.17], [6.512, 7.39, 12.979], [2.605, 4.09, 5.621], [10.39, 8.672, 8.524], [1.298, 0.796, 11.197], [10.067, 5.801, 12.164], [8.184, 0.754, 13.856], [8.382, 2.058, 11.039], [9.117, 4.989, 11.173], [1.323, 4.971, 5.995], [8.034, 4.657, 5.718], [4.728, 7.453, 6.142], [4.507, 6.543, 8.595], [7.152, 0.854, 8.842], [3.943, 8.838, 6.438], [0.886, 5.425, 18.715], [4.949, 4.838, 6.443], [10.011, 4.678, 9.828], [9.481, 3.463, 7.542], [6.614, 1.457, 5.645], [8.233, 0.871, 7.623], [0.058, 4.29, 5.256], [7.474, 10.086, 9.697], [5.804, 3.325, 13.467], [4.064, 8.107, 9.35], [1.112, 4.947, 7.623], [1.286, 8.006, 5.976], [9.67, 1.651, 10.166], [3.365, 2.236, 10.635], [4.82, 10.1, 6.011], [6.773, 6.34, 7.409], [7.703, 5.716, 10.94], [9.906, 7.927, 9.845], [9.26, 3.594, 5.925], [5.319, 1.043, 6.501], [2.678, 3.023, 9.374], [7.89, 5.356, 14.082], [2.471, 1.66, 11.914], [9.29, 6.03, 7.606], [9.034, 8.709, 5.897], [0.013, 8.662, 5.248], [8.076, 6.075, 6.525], [2.578, 8.879, 5.587], [1.52, 6.485, 5.498], [8.101, 0.973, 6.0], [6.69, 1.028, 14.583], [2.871, 9.416, 13.459], [5.114, 7.571, 13.81], [8.672, 3.495, 11.787], [3.565, 8.89, 8.017], [4.25, 2.17, 6.105], [2.993, 0.505, 12.977], [8.491, 9.707, 14.103], [6.903, 5.341, 24.046], [0.019, 7.584, 15.748], [4.19, 5.578, 24.146], [4.424, 9.086, 20.468], [5.822, 3.619, 20.637], [1.778, 0.242, 17.164], [4.516, 2.006, 15.482], [4.307, 1.675, 24.185], [8.214, 0.226, 24.188], [7.283, 9.136, 17.096], [3.609, 7.078, 20.683], [10.086, 8.825, 20.256], [0.855, 10.425, 20.605], [6.972, 7.268, 23.359], [1.408, 3.534, 22.576], [5.269, 7.291, 24.579], [10.488, 3.458, 24.165], [8.528, 7.787, 19.572], [3.569, 2.176, 18.656], [5.132, 5.745, 20.063], [2.872, 9.012, 19.138], [2.247, 3.748, 18.847], [8.334, 1.405, 21.785], [2.565, 9.562, 15.076], [9.565, 9.048, 23.981], [0.771, 7.205, 20.808], [7.465, 3.651, 17.826], [9.123, 4.554, 16.771], [9.665, 1.575, 20.192], [8.031, 8.026, 24.752], [8.318, 6.151, 22.215], [9.181, 5.078, 23.739], [5.698, 1.924, 22.752], [5.271, 1.691, 19.789], [2.721, 2.084, 23.103], [4.901, 5.365, 22.331], [6.283, 0.039, 20.663], [2.336, 4.99, 23.582], [2.985, 10.467, 24.345], [8.49, 8.981, 22.27], [6.392, 3.846, 22.597], [6.46, 2.012, 18.26], [3.197, 9.275, 22.113], [6.769, 5.225, 18.772], [10.264, 6.738, 24.225], [4.18, 8.904, 23.815], [1.354, 8.75, 16.611], [7.145, 9.226, 19.019], [4.638, 3.625, 24.66], [5.498, 10.485, 24.305], [8.026, 3.265, 23.644], [5.581, 7.848, 15.345], [2.34, 7.132, 17.102], [2.191, 7.044, 19.196], [2.164, 3.976, 20.826], [9.392, 1.77, 23.522], [3.654, 5.318, 18.854], [0.213, 0.32, 24.132], [4.228, 6.256, 13.52], [8.967, 3.935, 14.801], [6.834, 0.085, 22.679], [2.244, 0.552, 19.081], [3.656, 0.64, 20.609], [2.884, 7.318, 24.041], [1.694, 0.188, 22.612], [1.955, 3.8, 16.821], [1.3, 6.795, 22.834], [5.805, 8.739, 22.412], [0.298, 1.88, 21.978], [0.025, 5.057, 22.167], [0.842, 8.764, 22.948], [8.79, 3.174, 19.364], [1.917, 8.328, 12.818], [1.809, 5.994, 12.575], [2.097, 2.123, 15.204], [9.183, 1.904, 14.469], [8.061, 1.006, 12.238], [7.703, 8.203, 10.848], [8.102, 7.641, 15.168], [9.277, 5.551, 20.012], [0.732, 5.534, 16.507], [5.869, 7.699, 19.749], [2.092, 2.89, 12.876], [0.371, 4.558, 14.635], [6.964, 3.303, 15.843], [5.173, 10.073, 16.218], [4.442, 8.99, 13.365], [5.178, 10.095, 18.608], [6.194, 5.162, 12.528], [0.891, 2.125, 19.157], [8.896, 10.387, 19.45], [0.487, 8.441, 18.509]]}, "structure_after_r2SCAN": {"cell_angstrom": [10.5, 10.5, 30.0], "elements": "O O O Si O O Si Si O O O O O O Si O O Si Si O O O Si O O Si Si Si Si O O O Si Si O O O O O O O O O Si O Si O O O O O O Si Si Si O Si O Si O Si O O Si O Si Si O O O O O O O Hf Hf O O O Hf O O O Hf O Hf Hf O O O O Hf O Hf O O Hf O Hf O Hf O O Hf O Hf O O O O O O Hf O O O O Hf Hf Hf O O O O O Hf O Hf O O O Hf Hf Hf O O Hf O Hf O O O O O O Ac Ac O O Ac Ac Ac Lu O O O O Ac O O Lu O O O", "tags": "01010100010011000111100111110000001010000111001100110011100000001111001121211112211112222111111121111222212212222111221122211112121121122122112111111111111111111111", "positions_angstrom": [[1.491, 1.993, 8.87], [2.456, 4.563, 10.008], [9.067, 2.102, 5.364], [6.073, 2.441, 14.765], [9.126, 8.83, 7.522], [4.787, 5.206, 10.924], [10.117, 4.784, 8.246], [3.852, 3.66, 6.533], [1.049, 8.034, 7.589], [2.954, 7.135, 10.186], [8.272, 7.332, 5.521], [5.706, 0.946, 8.091], [7.24, 2.152, 9.883], [0.453, 10.168, 8.862], [5.2, 6.271, 7.148], [8.322, 10.027, 5.326], [3.523, 3.583, 8.093], [0.571, 0.967, 9.749], [3.687, 5.668, 9.928], [5.257, 8.547, 10.227], [6.599, 7.339, 13.042], [2.605, 4.09, 5.621], [10.39, 8.672, 8.524], [1.332, 0.731, 11.159], [10.146, 5.758, 12.17], [8.325, 0.71, 13.776], [8.41, 2.082, 11.007], [9.157, 5.013, 11.172], [1.323, 4.971, 5.995], [8.034, 4.657, 5.718], [4.728, 7.453, 6.142], [4.507, 6.543, 8.595], [7.152, 0.854, 8.842], [3.943, 8.838, 6.438], [1.123, 5.365, 18.67], [4.949, 4.838, 6.443], [10.019, 4.678, 9.82], [9.481, 3.463, 7.542], [6.614, 1.457, 5.645], [8.233, 0.871, 7.623], [0.058, 4.29, 5.256], [7.465, 10.086, 9.686], [5.944, 3.263, 13.424], [4.057, 8.114, 9.364], [1.112, 4.947, 7.623], [1.286, 8.006, 5.976], [9.708, 1.68, 10.156], [3.413, 2.17, 10.575], [4.82, 10.1, 6.011], [6.773, 6.34, 7.409], [7.746, 5.751, 10.958], [9.92, 7.946, 9.85], [9.26, 3.594, 5.925], [5.319, 1.043, 6.501], [2.69, 3.006, 9.368], [8.014, 5.29, 14.065], [2.542, 1.565, 11.848], [9.29, 6.03, 7.606], [9.034, 8.709, 5.897], [0.013, 8.662, 5.248], [8.076, 6.075, 6.525], [2.578, 8.879, 5.587], [1.52, 6.485, 5.498], [8.101, 0.973, 6.0], [6.855, 0.963, 14.539], [2.976, 9.345, 13.455], [5.225, 7.479, 13.912], [8.696, 3.511, 11.774], [3.565, 8.89, 8.017], [4.25, 2.17, 6.105], [3.117, 0.391, 12.856], [8.658, 9.656, 13.937], [7.183, 5.294, 23.986], [0.161, 7.493, 15.777], [4.471, 5.531, 24.086], [4.667, 9.017, 20.398], [6.066, 3.562, 20.6], [1.875, 0.172, 17.198], [4.686, 1.93, 15.447], [4.587, 1.628, 24.125], [8.495, 0.18, 24.128], [7.519, 9.108, 17.051], [3.854, 7.013, 20.619], [10.331, 8.763, 20.217], [1.104, 10.363, 20.572], [7.252, 7.222, 23.299], [1.689, 3.487, 22.516], [5.549, 7.244, 24.518], [10.769, 3.412, 24.105], [8.77, 7.746, 19.532], [3.811, 2.105, 18.619], [5.38, 5.685, 19.985], [3.117, 8.959, 19.096], [2.505, 3.693, 18.762], [8.608, 1.362, 21.738], [2.611, 9.645, 15.048], [9.845, 9.002, 23.921], [1.028, 7.151, 20.773], [7.684, 3.584, 17.739], [9.325, 4.481, 16.702], [9.92, 1.526, 20.121], [8.311, 7.98, 24.692], [8.598, 6.104, 22.154], [9.461, 5.031, 23.679], [5.978, 1.878, 22.692], [5.513, 1.607, 19.723], [3.001, 2.038, 23.043], [5.181, 5.318, 22.271], [6.567, -0.005, 20.616], [2.617, 4.944, 23.522], [3.266, 10.42, 24.285], [8.77, 8.935, 22.21], [6.673, 3.8, 22.537], [6.703, 1.945, 18.212], [3.463, 9.202, 22.072], [6.991, 5.148, 18.701], [10.544, 6.691, 24.165], [4.46, 8.858, 23.755], [1.502, 8.682, 16.574], [7.4, 9.188, 18.956], [4.918, 3.579, 24.6], [5.779, 10.439, 24.245], [8.306, 3.218, 23.584], [5.729, 7.725, 15.438], [2.547, 7.096, 17.034], [2.426, 6.986, 19.124], [2.436, 3.94, 20.772], [9.672, 1.723, 23.462], [3.902, 5.261, 18.779], [0.493, 0.274, 24.072], [4.373, 6.153, 13.596], [9.121, 3.88, 14.712], [7.115, 0.038, 22.619], [2.48, 0.504, 19.05], [3.899, 0.573, 20.6], [3.164, 7.272, 23.981], [1.974, 0.142, 22.552], [2.134, 3.721, 16.781], [1.581, 6.749, 22.774], [6.086, 8.692, 22.352], [0.569, 1.844, 21.921], [0.29, 4.998, 22.112], [1.123, 8.718, 22.888], [9.03, 3.09, 19.274], [2.056, 8.192, 12.896], [1.918, 5.79, 12.624], [2.216, 1.995, 15.139], [9.343, 1.848, 14.381], [8.108, 1.008, 12.185], [7.787, 8.301, 10.977], [8.252, 7.584, 15.078], [9.52, 5.475, 19.936], [0.885, 5.445, 16.466], [6.109, 7.646, 19.678], [2.167, 2.785, 12.827], [0.544, 4.488, 14.586], [7.146, 3.233, 15.778], [5.343, 10.018, 16.158], [4.555, 8.924, 13.53], [5.408, 10.075, 18.596], [6.258, 5.142, 12.512], [1.149, 2.088, 19.147], [9.168, 10.34, 19.388], [0.734, 8.349, 18.497]]}, "run_times": ["melt and quench of 2 cells with the learned potential PET-MAD, 64 runs (164 atoms): 3,224 to 7,169 s each on 4 vCPUs (AMD EPYC, Intel Xeon).", "r²SCAN relaxation, 128 runs (164 atoms): 343 to 2,541 s each on 16 vCPUs (AMD EPYC, Intel Xeon).", "HSE06 single point, 4 runs (164 atoms): 760 to 2,092 s each on 16 vCPUs (AMD EPYC, Intel Xeon)."]}